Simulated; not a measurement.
{"formula": "La4BBr5", "space_group": "C2/m", "property": "band gap", "method": {"name": "HSE06, without phonons or spin–orbit coupling", "program": "dft", "known_error": "In our tests HSE06 closed several narrow gaps, of up to 0.3 eV, and an optical one of 0.75 eV. A zero can also be false where the real crystal has a lower symmetry."}, "notes": ["The calculation keeps the crystal's symmetry, so it could miss a gap that needs orbitals or charges to order, or atoms to pair."], "values": {"band_gap_eV": 0.0}, "structure": {"cell": {"a": 18.627, "b": 4.163, "c": 8.479, "beta": 105.07}, "sites": [["La", "4i", 0.1497, 0, 0.0846], ["La", "4i", 0.5015, 0, 0.2192], ["B", "2a", 0, 0, 0], ["Br", "2c", 0, 0, 0.5], ["Br", "4i", 0.33, 0, 0.1715], ["Br", "4i", 0.3287, 0, 0.6468]], "relaxed_in": "r²SCAN+rVV10", "starting_structure": "a calculated one from the Open Quantum Materials Database"}, "ground_state": {"method": "r²SCAN+rVV10", "program": "dft", "energy_above_hull_meV_per_atom": 25, "band_gap_eV": 0.0, "magnetic_order": "none"}, "run_times": {"this_property": ["HSE06 single point with band energies (10 atoms, 80 k-points, bands at 13 k-points): 25 s on 32 vCPUs (Intel Xeon)."]}}